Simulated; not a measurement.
{"formula": "GaGeBr", "space_group": "Cmcm", "property": "refractive index and optical absorption", "method": {"name": "r²SCAN+rVV10 by independent particles, moved to HSE06's gap, without excitons, local fields, phonons or spin–orbit coupling", "program": "dft", "known_error": "In our tests on 54 crystals with direct gaps over 1.2 eV, it missed the refractive index measured below the gap by 3% on average, while Abbe numbers were about a quarter too high, and absorption near the edge was often only half the measured."}, "notes": ["Local fields would lower the index and the absorption most for light polarised perpendicular to its layers. In our tests on four layered semiconductors, that index less the one within the layers was 0.2 to 0.6 too high, so a large birefringence may be half the real one, and a small one many times too small or of the wrong sign.", "The onsets share the error of HSE06's gap. In our tests on 31 oxides and halides of Zn, Cd, Ga, In, Ge, Sn or Sb, HSE06's gap was nearly always narrower than the measured one, by 0.55 eV on average.", "Coordinates of k are in the reciprocal axes of the conventional cell."], "caution": "The crystal's structure or ground state is in some doubt; see the notes after the results.", "structure": {"cell": {"a": 4.248, "b": 19.35, "c": 3.869}, "sites": [["Ga", "4c", 0, 0.099, 0.25], ["Ge", "4c", 0, 0.5383, 0.25], ["Br", "4c", 0, 0.8162, 0.25]], "relaxed_in": "r²SCAN+rVV10", "starting_structure": "a calculated one from the Alexandria database"}, "values": {"refractive_index_at_long_wavelengths": 2.89, "electronic_permittivity": 8.47, "refractive_index_at_589_nm": 3.23, "refractive_index_at_589_nm_by_polarisation": {"along a": 3.92, "along b": 2.84, "along c": 2.94}, "birefringence_at_long_wavelengths": 0.786, "birefringence_at_589_nm": 1.083, "abbe_number": null, "onset_of_direct_absorption_at_1_per_μm_eV": 0.97, "onset_above_band_gap_eV": 0.04, "onset_of_direct_absorption_at_10_per_μm_eV": 2.17, "direct_absorption_at_589_nm_per_μm": 9.3, "efficiency_of_an_ideal_solar_cell_0.5_μm_thick_by_direct_absorption_percent": 28.1}, "ground_state": {"method": "r²SCAN+rVV10", "program": "dft", "energy_above_hull_meV_per_atom": 0, "magnetic_order": "none"}, "notes_on_the_results": {"notes": ["Every transition is moved up by 0.40 eV, which makes the least direct gap 0.93 eV, as in HSE06. That is also its band gap.", "The transition across r²SCAN+rVV10's least direct gap, at the zone-boundary point k = (0, 1, 0), is allowed: its Kane energy 2|p|²/m is 3.43 eV, as a mean over polarisations (10 along a, 0.00 along b and 0.00 along c).", "Some polarisation reaches 1 per μm at 0.93 eV, and at 2.35 eV all of them do, a spread of 1.42 eV. By axis, it is first reached at 0.93 eV along a, 2.35 eV along b and 2.33 eV along c.", "Up to 8 eV, the mean ε₂, smoothed by 0.1 eV, has peaks of 7.9 at 3.4 eV and 11 at 5.1 eV.", "Light of 589 nm lies above the direct gap, so the index there is the real part of a complex one, which we haven't tested and which can change fast with the wavelength. The mean index doesn't rise from 656 nm to 486, where it is 3.18 and 3.11, so it has no Abbe number.", "The mean indices, the absorption, its onsets and the efficiency are from n and k averaged over the three principal polarisations, whose permittivities are the eigenvalues of the complex tensor. The electronic permittivity is the mean of those eigenvalues in the static limit, and so needn't be the mean index squared. At 589 nm the three polarisations have indices of 2.84, 2.94 and 3.92, and coefficients 4πk/λ of 0.38, 0.30 and 27 per μm. Where the polarisations differ much, a real film or powder can be far from their mean, depending on its grains' size and orientation.", "Sunlight (AM1.5G) offers 51.8 mA/cm² above the band gap of 0.93 eV, of which a film 500 nm thick on a mirror, with no reflection at its front, absorbs 47.7. With only the radiative loss of a perfect absorber with that gap, a film's efficiency would be 28.1%.", "The remaining notes are on the crystal's structure and ground state.", "At its size, the gap in r²SCAN+rVV10 is typically 20 to 40% too narrow, by our tests, and can be under half the real one."]}, "run_times": {"this_property": ["HSE06 single point with band energies (6 atoms, 100 k-points, bands at 3 k-points): 16 s on 16 vCPUs (AMD EPYC).", "r²SCAN+rVV10 single point with independent-particle optics (6 atoms, 243 k-points, 64 bands, k·p interpolation between the k-points): 29 s on 4 vCPUs (AMD EPYC).", "r²SCAN+rVV10 single point with independent-particle optics (6 atoms, 243 k-points, 1 k-point for the optics, 10 empty bands): 14 s on 4 vCPUs (AMD EPYC).", "Together these used 7.1 vCPU-minutes."]}}